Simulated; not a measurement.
{"formula": "Sc6MgIn", "space_group": "P4/mmm", "property": "surface energy and work function", "of": {"face": "(1 0 1)", "terminations": ["ScMg, with 2 Sc at 1.02 Å beneath it as cut", "2 Sc, with ScIn at 1.02 Å beneath it as cut"]}, "method": {"name": "r²SCAN on a slab", "program": "dft", "known_error": "In our r²SCAN tests on four faces of Fe and Ni, work functions were 0.25 to 1.0 eV too low, and Fe's mean surface energy matched measurement; other magnets' are untested."}, "notes": ["The slab was started in the crystal's magnetic order, and no other was tried at the face.", "The surface stress is rough: in our test on one face of a metal, it went from 0.8 to 1.9 N/m with the mesh and the thickness.", "The moments are sizes, for each element's outermost atoms, however deep those lie. Each is within a sphere whose radius is about 0.4 of its atom's shortest bond, so a change in that bond at the face changes the value by that alone.", "The slab's two sides differ, so its energy and stress are their means, and any pair of numbers is in the order of the terminations.", "The slab is bare and stoichiometric. A learned potential (PET-OMat) chose its cut and starting positions, from which r²SCAN relaxed it, with its middle held. A reconstruction may have been missed, and no other thickness was tried.", "The remaining notes are on the crystal's structure and ground state.", "r²SCAN can give a metal moments that are too large, or that the real one lacks, and can choose the wrong order."], "caution": "The crystal's structure or ground state is in some doubt; see the notes after the results.", "structure": {"cell": {"a": 4.545, "c": 9.205}, "sites": [["Sc", "1a", 0, 0, 0], ["Sc", "1b", 0, 0, 0.5], ["Sc", "4i", 0, 0.5, 0.2554], ["Mg", "1c", 0.5, 0.5, 0], ["In", "1d", 0.5, 0.5, 0.5]], "relaxed_in": "r²SCAN", "starting_structure": "a calculated one from the Alexandria database", "slab": {"atoms": 24, "thickness_A": 12.2, "surface_cell": {"a": 4.55, "b": 10.27, "gamma": 90.0}}}, "values": {"mean_surface_energy_J_per_m2": 1.36, "work_function_eV": [3.2, 2.86], "mean_tensile_surface_stress_averaged_over_directions_N_per_m": 1.0, "outer_atoms_move_out_from_slab_middle_A": [{"Mg": -0.12, "Sc": -0.09}, {"Sc": -0.1}], "moment_within_spheres_of_topmost_atoms_μB": [{"Sc": 0.79}, {"Sc": 0.35}], "their_moment_within_spheres_in_the_crystal_μB": [{"Sc": 0.49}, {"Sc": 0.44}]}, "ground_state": {"method": "r²SCAN", "program": "dft", "energy_above_hull_meV_per_atom": 40, "magnetic_order": "ferromagnetic", "kind_of_order_is_decided_in_this_method": false}, "notes_on_the_results": {"notes": ["The cut breaks 21.4 Sc–Sc (3.20 to 3.27 Å), 12.9 Sc–Mg (3.21 to 3.27 Å) and 8.6 Sc–In (3.20 to 3.21 Å) bonds per nm², for the two new faces together.", "Another cut of this face gives 1.35 J/m², as the mean of its two sides.", "Another cut of this face gives 1.38 J/m².", "The remaining notes are on the crystal's structure and ground state.", "The magnetic order is undecided, since the lowest states are too close to rank with confidence."]}, "run_times": {"this_property": ["The learned potential PET-OMat, first guess at the structure, which DFT may not use (8 atoms): 10 s on 4 vCPUs (Intel Xeon).", "The learned potential PET-OMat, screening and relaxations of candidate slabs, 3 runs (at most 96 atoms): from 31 s (1 face) to 1.8 min (13 faces) on 16 vCPUs (Intel Xeon), summing to 3.1 min.", "r²SCAN relaxation in a fixed cell, 6 runs (spin-polarised, cell with vacuum): from 31 s (16 atoms, 64 k-points, 5 steps) to 8.2 min (48 atoms, 16 k-points, 5 steps) on 16 vCPUs (AMD EPYC), summing to 18 min.", "r²SCAN single point, 11 runs (spin-polarised): from 16 s (8 atoms, 1,152 k-points) to 5.6 min (48 atoms, 36 k-points, cell with vacuum) on 16 vCPUs (AMD EPYC), summing to 20 min.", "Together these used 11 vCPU-hours.", "These runs were for 6 cuts of its faces together."]}}